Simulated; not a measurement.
{"step": "cyclo[CCHCH2CHCCHCH2CH]* → cyclo[CCCH2CHCCHCH2CH]* + H*", "face": "Pt(111)", "about": "Part of a network of reactions for the thermal atomic layer deposition of Pt on itself. The slab was cut from the crystal at rev-vdW-DF2's lattice (a = 3.954 Å), and is 6.8 Å thick, with its lowest 50% of atoms held. In rev-vdW-DF2's tests of this slab with Cl, CO and an adatom, a finer k-mesh than the energies' moved an energy of adsorption by up to 0.02 eV (1.5%), a wider cell (where the site was the same) by 0.03 eV (1.7%), and more held layers by 0.04 eV (2.7%), where the percentages are of those energies' mean size.", "method": "Plane-wave PAW DFT in our DFT code. rev-vdW-DF2 made the structures and vibrations, from starts that learned potentials proposed, and r²SCAN+rVV10, optB88-vdW and RPBE are single points on those structures. optB88-vdW is close kin to rev-vdW-DF2, so their agreement shows little, and RPBE has no dispersion, so it binds large fragments too weakly. A star marks what is adsorbed. Each fragment is alone in its cell on a clean face, where a film that grows is crowded and rough. Energies are electronic, with no zero-point energy unless they say so. The slab is Pt76, with its lowest 38 atoms held, in a cell of 1.29 nm² by 22.5 Å, with a dipole correction. Its k-mesh is 2×2 shifted for structures and 3×3 shifted for energies, which are extrapolated from a Gaussian smearing of 0.2 eV. Each energy had a search for lower electronic states. rev-vdW-DF2's also tested for a magnet, and the other methods have spin only where it found one. Wavenumbers are with the slab held still, so by the reduced mass the stretch of a bond to one of its atoms is too low, by up to about half where that atom is much the lighter. Reactants and products are each at their lowest found, and apart, from runs that aren't among those timed here. Atoms count as bonded within 1.22 times the sum of their covalent radii plus 0.1 Å, and hollows of different stacking aren't told apart.", "search": "The learned potential PET-MAD began 18 scans and 40 guesses with the bonds half made, and refined the lowest, which it also tried at 24 other places. Another learned potential climbed from 32 copies of the lowest tops. DFT tried 1 of the lowest paths, and a lower one may exist. Moves between sites and conformers are taken to be faster than the step. One calculator jumped between all these structures, which is the likely cause of any warning on its trajectory's energy.", "known_errors": ["Against 15 barriers of small molecules on Ru, Rh, Ir and NiAl, derived from measurements (three are those of functionals that match molecular beams, one of them RPBE), the mean absolute error was 0.41 eV (46% of the mean size) in rev-vdW-DF2, 0.50 (55%) in r²SCAN+rVV10, 0.35 (39%) in optB88-vdW and 0.16 (18%) in RPBE. On average rev-vdW-DF2 put the 7 from the gas 0.56 eV (77%) too low, the 5 splittings on the surface 0.29 eV (31%) too low and the 3 recombinations 0.28 eV (22%) too high. In rev-vdW-DF2, 29 differences between them of over 0.2 eV (0.87 on average) were 58% off, and 86% had the right sign. So rev-vdW-DF2 missed our pass mark (0.2 eV and 25%, with differences under 50% off and 85% right in sign). RPBE met it. Trends between faces are barely tested. No measured case had a halogen, a precursor or a large ligand, or was on Mo or a silicide.", "A random 162 steps were searched again on PET-MAD alone, about three times as hard and from another seed. In rev-vdW-DF2 its top was over 0.1 eV lower (about 14% of a typical barrier) in 24, and that much higher in 11. Only 10 of the lower ones were converged saddles that lead to the products, and those were at most 0.5 eV lower.", "As a test of the program alone, VASP made r²SCAN+rVV10 single points on the same structures for 1099 steps of smaller fragments without spin. Its barriers differed from our DFT code's by a mean 0.004 eV (0.6% of their mean size), and by at most 0.03."], "outcome": "The top is a saddle that was converged on DFT's forces, with a negative curvature along its mode. DFT relaxations from its two sides gave the structures before and after it. Those could stop at 0.05 eV/Å, so either may be a shelf and no true minimum.", "top_above_the_reactants_eV": {"rev-vdW-DF2": 1.02, "r²SCAN+rVV10": 0.94, "optB88-vdW": 1.13, "RPBE": 1.14, "range": "0.20 eV, 19% of their mean size (0.19 eV without RPBE)"}, "reaction_energy_eV": {"rev-vdW-DF2": 0.21, "r²SCAN+rVV10": 0.05, "optB88-vdW": 0.33, "RPBE": 0.33, "range": "0.28 eV, 122% of their mean size (0.28 eV without RPBE)", "signs": "agree"}, "rates": {"about": "By transition-state theory, at kT/h over the highest in free energy of the top and the two sides, with no tunnelling, diffusion or count of equivalent paths. Where two fragments meet, a constant is per site, and is to be multiplied by both coverages. The adsorbate's atoms vibrate harmonically on a rigid slab, with imaginary modes and those under 50 cm⁻¹ raised to that, which understates the entropy of what is loosely bound.", "°C": [200, 300, 400], "forward": {"rev-vdW-DF2_zero_point_change_to_the_top_eV": -0.14, "rev-vdW-DF2_prefactor_over_the_top_at_300_°C_per_s": "1.3e+13", "log10_rate_constant_per_s": {"rev-vdW-DF2": [3.6, 5.4, 6.6], "r²SCAN+rVV10": [4.4, 6.0, 7.1], "optB88-vdW": [2.4, 4.4, 5.7], "RPBE": [2.4, 4.3, 5.7], "range": [2.0, 1.7, 1.4], "range_without_RPBE": [2.0, 1.6, 1.4]}}, "backward": {"rev-vdW-DF2_zero_point_change_to_the_top_eV": 0.02, "rev-vdW-DF2_prefactor_over_the_top_at_300_°C_per_s": "8.9e+12", "log10_rate_constant_per_s": {"rev-vdW-DF2": [4.1, 5.7, 6.8], "r²SCAN+rVV10": [3.2, 4.9, 6.2], "optB88-vdW": [4.2, 5.7, 6.8], "RPBE": [4.1, 5.7, 6.8], "range": [1.0, 0.8, 0.6], "range_without_RPBE": [1.0, 0.8, 0.6]}}}, "in_rev-vdW-DF2": {"apart": {"cyclo[CCHCH2CHCCHCH2CH]*": "C to 2 Pt (×2); C to 1 Pt (×4)", "cyclo[CCCH2CHCCHCH2CH]*": "C to 2 Pt (×3); C to 1 Pt (×3)", "H*": "H to 3 Pt"}, "along_the_path": {"before": {"eV_against_the_top_on_the_structures_mesh": -1.02, "parting_C7–H8_Å": 1.1, "bonded": "C to 2 Pt (×2); C to 1 Pt (×4)"}, "top": {"eV_against_the_top_on_the_structures_mesh": 0.0, "parting_C7–H8_Å": 1.51, "bonded": "C to 2 Pt (×3); C to 1 Pt (×3); H to 1 Pt"}, "after": {"eV_against_the_top_on_the_structures_mesh": -0.67, "parting_C7–H8_Å": 2.95, "bonded": "C to 2 Pt (×3); C to 1 Pt (×3); H to 2 Pt"}}, "at_the_top": {"bonds_to_the_slab_Å": {"C1–Pt(s)": [2.0, 2.13], "C2–Pt(s)": [2.15], "C7–Pt(s)": [2.12, 2.27], "H8–Pt(s)": [1.64], "C9–Pt(s)": [2.02, 2.27], "C10–Pt(s)": [2.14], "C15–Pt(s)": [2.13]}, "own_bonds_Å": {"C1–C2": 1.5, "C2–C4": 1.53, "C4–C7": 1.52, "C7–C9": 1.42, "C9–C10": 1.48, "C10–C12": 1.53, "C1–C15": 1.49, "C12–C15": 1.53}, "bader_charge_e": -0.05, "bader_charges_e": {"C1": -0.15, "C2": -0.02, "C4": 0.07, "C7": -0.14, "C9": -0.14, "C10": -0.02, "C12": 0.05, "C15": -0.03}, "work_function_eV": {"clean": 5.95, "with_it": 4.7}, "d_band_centre_of_the_bonded_atoms_when_clean_eV": -2.18, "largest_move_of_a_slab_atom_Å": 0.27, "wavenumbers_cm-1": "858i 199 221 244 292 306 339 367 392 414 434 461 509 596 623 637 678 706 795 818 858 865 891 928 941 961 979 994 1068 1111 1139 1169 1184 1187 1271 1276 1308 1344 1395 1423 1868 2854 2912 2940 2966 2971 2979 3002", "structure_Å": "C1 0.00 0.00 1.49; C2 -1.38 -0.05 2.07; H3 -1.59 -0.94 2.68; C4 -1.75 1.28 2.74; H5 -2.81 1.28 3.02; H6 -1.16 1.44 3.65; C7 -1.48 2.37 1.72; H8 -2.73 3.23 1.72; C9 -0.29 3.12 1.53; C10 1.09 2.99 2.05; H11 1.41 3.89 2.59; C12 1.52 1.71 2.77; H13 0.99 1.65 3.74; H14 2.59 1.81 3.01; C15 1.34 0.38 2.02; H16 1.80 -0.44 2.59; Pt(s) 0.11 -1.36 0.03; Pt(s) -0.33 1.46 -0.02; Pt(s) -2.49 -0.24 0.24; Pt(s) -2.87 2.74 0.16; Pt(s) -0.56 4.44 0.03; Pt(s) 2.02 3.20 0.14; Pt(s) 2.36 0.40 0.16"}}, "run_times": ["a search for a fragment's poses with the learned potential PET-MAD (92 atoms): 1,157 s on 16 vCPUs (Intel Xeon).", "a search for a step's saddles with the learned potential PET-MAD (92 atoms): 663 s on 16 vCPUs (AMD EPYC).", "rev-vdW-DF2 search for a saddle and its ends in our DFT code, with the learned potential PET-MAD choosing the steps (92 atoms): 754 s on 16 vCPUs (AMD EPYC).", "rev-vdW-DF2 relaxation of a slab in our DFT code (76 atoms): 85 s on 16 vCPUs (Intel Xeon).", "rev-vdW-DF2 single point on a slab in our DFT code, with a search for lower electronic states, 3 runs (76 to 92 atoms): 46 to 650 s each on 16 vCPUs (AMD EPYC, Intel Xeon).", "r²SCAN+rVV10 single point on a slab in our DFT code, with a search for lower electronic states, 2 runs (76 to 92 atoms): 208 to 245 s each on 16 vCPUs (AMD EPYC).", "optB88-vdW single point on a slab in our DFT code, with a search for lower electronic states, 2 runs (76 to 92 atoms): 71 to 95 s each on 16 vCPUs (AMD EPYC).", "RPBE single point on a slab in our DFT code, with a search for lower electronic states, 2 runs (76 to 92 atoms): 70 to 78 s each on 16 vCPUs (AMD EPYC).", "searches for saddles and their ends with a learned potential, and not DFT (92 atoms): 20 s on one shared H100.", "rev-vdW-DF2 force constants of an adsorbate by finite differences in our DFT code, 3 runs (92 atoms): 648 to 963 s each on 16 vCPUs (AMD EPYC, Intel Xeon)."]}